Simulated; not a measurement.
{"formula": "ZnCr2O4", "space_group": "Fd-3m", "property": "the electronic and static permittivities, Born charges and optical vibrations at Γ", "method": {"name": "the dielectric response, starting from the crystal as relaxed in r²SCAN+D4", "program": "our DFT code", "run_in": "r²SCAN+D4, with HSE06's ε∞", "as_run": ["Our DFT code calculated the vibrations at Γ and the Born charges in r²SCAN+D4, from the forces and the Berry phases with atoms moved, for the relaxed crystal, in its magnetic order and averaged over that order's domains. Perturbation theory here doesn't take that functional with spin, so the electronic permittivity is HSE06's, on the same structure. In our tests HSE06's electronic permittivity was 5% below the measured one in MnO, and 7 to 25% below PBEsol+U's in four oxides."], "by_quantity": ["birefringence: HSE06, on the structure from r²SCAN+D4, of the electrons alone, at long wavelengths; in size", "electronic permittivity: HSE06, on the structure from r²SCAN+D4", "refractive index: HSE06, on the structure from r²SCAN+D4, of the electrons alone, at long wavelengths"], "in_general": "Perturbation theory gives the electronic permittivity and, except in most magnets, the Born charges. Where it can't take the ground state's functional, another stands in. Harmonic vibrations give the ions' part. Against measurements, r²SCAN's electronic permittivity was typically 5% off (HSE06's 2%), at worst 31% high or 66% low, and the top frequency 3%. Across 120 crystals, r²SCAN's static permittivity was typically 4% off below 20, and 21% above. Our DFT code gives the electrons' response and force constants. A repeat uses VASP. Our own scripts take slopes where runs give only forces or Berry phases, impose symmetry and sum rules, find the modes, and apply Gonze and Lee's formulas."}, "notes": ["Our DFT code calculated the vibrations at Γ and the Born charges in r²SCAN+D4, from the forces and the Berry phases with atoms moved, for the relaxed crystal, in its magnetic order and averaged over that order's domains. Perturbation theory here doesn't take that functional with spin, so the electronic permittivity is HSE06's, on the same structure. In our tests HSE06's electronic permittivity was 5% below the measured one in MnO, and 7 to 25% below PBEsol+U's in four oxides."], "values": {"electronic_permittivity": "4.36 (in HSE06, on the structure from r²SCAN+D4)", "static_permittivity": 9.2, "refractive_index": "2.089 (in HSE06, on the structure from r²SCAN+D4)", "birefringence": "0 (in HSE06, on the structure from r²SCAN+D4)", "lowest_optical_vibration_at_Γ_in_cm⁻¹": "182 (in r²SCAN+D4)", "highest_vibration_at_Γ_without_the_longitudinal_shift_in_cm⁻¹": "692 (in r²SCAN+D4)", "highest_vibration_at_Γ_with_the_longitudinal_shift_in_cm⁻¹": 720}, "structure": {"origin_choice": 2, "cell": {"a": 8.3}, "sites": [["Zn", "8a", 0.125, 0.125, 0.125], ["Cr", "16d", 0.5, 0.5, 0.5], ["O", "32e", 0.2611, 0.2611, 0.2611]], "relaxed_in": "r²SCAN+D4", "starting_structure": "a measured one from the Crystallography Open Database"}, "notes_on_the_results": {"notes": ["Electronic permittivity ε∞, with the ions held: 4.36. Well below the gap and above the vibrations, the mean gives a refractive index of 2.089.", "Born charges in e, as means over directions: Zn +2.31, Cr +2.98 (principal values +2.37, +2.37 and +4.21), O −2.07.", "Static permittivity, with the ions free and the cell held: 9.23. Of the 4.87 that the ions add to the mean, 3.23 comes from the vibration at 488 cm⁻¹ (kinetic energy 66% O and 34% Cr), 0.72 from that at 182 cm⁻¹ (55% Zn, 30% Cr and 15% O) and 0.55 from that at 613 cm⁻¹ (78% O and 21% Cr). The polar vibrations' mean frequency, weighted by what each adds and taken over inverse squares, is 351 cm⁻¹.", "Optical vibrations at Γ, without the longitudinal shift, in cm⁻¹: 182* (×3), 184 (×3), 207 (×3), 306 (×2), 361* (×3), 435 (×3), 446, 455 (×2), 462 (×3), 488* (×3), 491 (×2), 512 (×3), 608 (×3), 613* (×3), 661, 692. Those marked * are infrared-active. The lowest one's kinetic energy is 55% Zn, 30% Cr and 15% O, and the highest one's 100% O. With the field that a long polar wave brings, the highest frequency in any direction is 720 cm⁻¹, and that vibration's kinetic energy is 72% O and 26% Cr.", "For comparison, the crystal was relaxed again and calculated wholly in PBEsol, with a U of 2.8 eV on Cr, without dispersion forces. Its volume there is 0.5% larger. That gives a mean electronic permittivity of 5.23 and a static one of 9.85, with the lowest vibration at 178 cm⁻¹."]}, "run_times": {"this_calculation": ["Our DFT code, r²SCAN+D4 finite-difference Γ-point phonons with their ground state (28 atoms, 64 k-points, spin-polarised): 27 min on 16 vCPUs (Intel Xeon).", "Our DFT code, r²SCAN+D4 single point with Berry-phase polarisation, 12 runs (28 atoms, 100 k-points, spin-polarised): 66 s to 5.8 min each on 16 vCPUs, summing to 28 min.", "Our DFT code, HSE06 single point (28 atoms, 3×3×3 k-mesh, spin-polarised): 2.5 min on 16 vCPUs (AMD EPYC).", "Our DFT code, HSE06 DFPT permittivity and Born charges with their ground state (28 atoms, 3×3×3 k-mesh, spin-polarised): 13 min on 32 vCPUs (AMD EPYC).", "Our DFT code, PBEsol+U single point, 2 runs (28 atoms, spin-polarised): 32 s (36 k-points) and 3.9 min (150 k-points) on 4 vCPUs (Intel Xeon).", "Our DFT code, PBEsol+U relaxation (28 atoms, 36 k-points, spin-polarised, 4 steps): 42 s on 16 vCPUs (Intel Xeon).", "Our DFT code, PBEsol+U single point with band energies, 3 runs (28 atoms, 150 k-points, spin-polarised): from 38 s (bands at 34 k-points) to 3.4 min (bands at 65 k-points) on 16 vCPUs (Intel Xeon), summing to 5.7 min.", "Our DFT code, PBEsol+U DFPT Γ-point phonons, permittivity and Born charges with their ground state (28 atoms, 64 k-points, spin-polarised): 42 min on 16 vCPUs (Intel Xeon).", "Together these used 36 vCPU-hours."]}}